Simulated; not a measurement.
{"formula": "MnGaMoO6", "space_group": "P4_2nm", "property": "Bader charges", "method": {"name": "r²SCAN+U (U = 1.7 eV on Mn and 2.7 eV on Mo), with Bader's analysis of the density", "program": "our DFT code", "known_error": "In our tests on over 100 crystals, our DFT code's and VASP's mean charges of an element differed by 0.01 e in the median, and by about 0.3 e at most, in perchlorates, where our DFT code's match a calculation with all the electrons."}, "notes": ["A Bader charge is not an oxidation state: in a salt it's usually smaller, and in an alloy it also counts how the atoms share the space.", "Our own script averages the atoms' charges, and gives any maximum of the density on a bond between two like atoms of a non-metal or metalloid to those atoms.", "The remaining notes are on the crystal's structure and ground state.", "The gap in r²SCAN+U may be too narrow, but a U on Mo or W can also open a gap in a crystal that is really a metal.", "r²SCAN+U can choose the wrong magnetic order, or give one to a crystal that really has none."], "caution": "The crystal's structure or ground state is in some doubt; see the notes after the results.", "structure": {"cell": {"a": 4.508, "c": 8.978}, "sites": [["Mn", "2a", 0, 0, 0], ["Ga", "2a", 0, 0, 0.334], ["Mo", "2a", 0, 0, 0.6672], ["O", "4c", 0.1918, 0.1918, 0.8383], ["O", "4c", 0.1959, 0.1959, 0.1632], ["O", "4c", 0.2002, 0.2002, 0.4995]], "relaxed_in": "r²SCAN+U (U = 1.7 eV on Mn and 2.7 eV on Mo)", "starting_structure": "a calculated one from the Alexandria database"}, "values": {"mean_charges_e": {"Mn": 2.05, "Ga": 2.05, "Mo": 2.72, "O": -1.14}, "mean_basin_volumes_Å3": {"Mn": 6.8, "Ga": 6.8, "Mo": 9.2, "O": 11.4}}, "ground_state": {"method": "r²SCAN+U", "program": "our DFT code", "energy_above_hull_meV_per_atom": 39, "magnetic_order": "ferromagnetic"}, "notes_on_the_results": {"notes": ["The remaining notes are on the crystal's structure and ground state.", "The gap depends on the magnetic order: on the k-points of the final runs in r²SCAN+U, an order with opposed spins at +1.6 meV per Mn or Mo atom has a gap about 0.5 eV wider than the given order's."]}, "run_times": {"this_property": ["Our DFT code, r²SCAN+U single point with Bader charges (18 atoms, 256 k-points, spin-polarised): 34 s on 16 vCPUs (AMD EPYC)."]}}